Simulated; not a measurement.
{"formula": "La2Rh2Al", "space_group": "Cmce", "property": "orbital make-up of the electronic states", "method": {"name": "r²SCAN, with Löwdin's projections of the states", "program": "our DFT code", "known_error": "In our tests on 61 crystals, our DFT code and VASP agreed within 0.05 eV on a centre and 1 point on a share nine times in ten, but another choice of orbitals often changes a share by 10 to 60% of itself, and typically moves a centre by 0.1 eV, or by 0.3 for an early metal's d and 0.7 for a metal's p."}, "notes": ["Our DFT code projects the states on free atoms' orbitals, made orthogonal by Löwdin's method, and our own script averages over energy, so counts and shares are approximate.", "A shell's centre is the mean energy of the middle 80% of its filled states, over all its element's atoms, and its marks are the means around their 10% and 90% points. Its count includes its share of the bonds, so a formally empty shell has one too.", "Energies are from the Fermi level, and states are counted down to −12 eV, or −17 for La 5d and Al 3p. A shell may have gaps between its marks, so its centre is a mean and needn't be a level. Weight in a distant band can pull a mark far out, and the centre too.", "Densities of states are of both spins, and are converged to about 5%, except beside narrow peaks and in dips. Those at the Fermi level are averaged over about 0.1 eV, so beside a steep edge they take in its tail.", "The rest of the states lies in shells that aren't named, such as most elements' outer s, or in no orbital, as between the atoms. Most metals' empty p shells aren't projected on, so their neighbours' counts and shares take in part of that weight.", "The d shell of La is wide enough to take in part of the neighbours' states, so its weight in the filled states and at the Fermi level can be too high.", "The f shell of La is empty in the free atom, so its count is mixed in from other states, and its weight in the filled states and at the Fermi level depends much on the projection."], "caution": "The crystal's structure or ground state is in some doubt; see the notes after the results.", "values": {"filled_shells": {"La 5d": {"electrons_per_atom": 2.1, "centre_eV": -2.29, "lower_mark_eV": -4.6, "upper_mark_eV": -0.2}, "La 4f": {"electrons_per_atom": 0.2, "centre_eV": -2.03, "lower_mark_eV": -3.5, "upper_mark_eV": -0.2}, "Rh 4d": {"electrons_per_atom": 8.4, "centre_eV": -2.64, "lower_mark_eV": -3.7, "upper_mark_eV": -1.6}, "Al 3p": {"electrons_per_atom": 2.0, "centre_eV": -2.55, "lower_mark_eV": -4.0, "upper_mark_eV": -0.3}}, "states_at_the_fermi_level_per_eV_per_atom": 0.87, "mean_states_per_eV_per_atom_in_ranges_from_the_fermi_level": {"−1.5 to 0 eV": 0.49, "−0.3 to 0 eV": 0.8, "0 to 0.3 eV": 0.7, "0 to 1.5 eV": 0.86}, "shares_at_the_fermi_level_percent": {"La 5d": 44, "Al 3p": 19, "Rh 4d": 19, "La 4f": 5, "the rest": 13}, "states_at_the_fermi_level_per_eV_per_atom_of_its_element": {"La 5d": 0.96, "La 4f": 0.12, "Rh 4d": 0.41, "Al 3p": 0.82}}, "structure": {"cell": {"a": 5.983, "b": 10.61, "c": 7.045}, "sites": [["La", "8f", 0, 0.16, 0.4153], ["Rh", "8e", 0.25, 0.3998, 0.25], ["Al", "4a", 0, 0, 0]], "relaxed_in": "r²SCAN", "starting_structure": "a calculated one, made by putting other elements into a structure from the Materials Project or the Crystallography Open Database and relaxing it with the learned potential PET-OMat"}, "ground_state": {"method": "r²SCAN", "program": "our DFT code", "energy_above_hull_meV_per_atom": 19, "magnetic_order": "none"}, "notes_on_the_results": {"notes": ["Within 1.5 eV of the Fermi level the density of states, per eV and atom and averaged over about 0.1 eV, is highest (1.15) at the upper end of that range. Within 1.5 eV of the Fermi level it is lowest (0.23) at −1.15 eV.", "The remaining notes are on the crystal's structure and ground state.", "Another structure of this formula, one from Alexandria in space group C2/c, lies 17 meV per atom below the crystal."]}, "run_times": {"this_property": ["Our DFT code, r²SCAN single point with density of states (10 atoms, 245 k-points, 1,690-point k-mesh for the density of states): 50 s on 16 vCPUs (AMD EPYC)."]}}